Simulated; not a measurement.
{"formula": "Zn2SiO4", "space_group": "R-3", "property": "relaxed structure and ground state", "method": {"name": "revPBE", "program": "dft", "in_general": "The crystal is relaxed with density functional theory in a plane-wave PAW code, using revPBE, a GGA functional, with spin. DFT starts from a learned potential's guess (PET-MAD or PET-OMat) where that lies near the starting structure, and from the starting structure too where the guess goes far. A few collinear magnetic orders are tried wherever a moment survives, and the relaxation keeps the starting symmetry unless such an order lowers it. All this is at 0 K, for perfectly ordered crystals, without zero-point energy, spin–orbit coupling, a Hubbard U or long-range dispersion forces."}, "values": {"volume_Å3_per_atom": 13.2, "density_g_per_cm3": 4.01, "formation_energy_eV_per_atom": -1.91, "band_gap_eV": 2.78, "least_direct_gap_eV": 2.78, "magnetic_order": "none"}, "structure": {"cell": {"a": 14.234, "c": 9.477}, "sites": [["Zn", "18f", 0.0134, 0.2083, 0.0839], ["Zn", "18f", 0.0213, 0.2132, 0.4183], ["Si", "18f", 0.0132, 0.2094, 0.7506], ["O", "18f", 0.0023, 0.32, 0.7484], ["O", "18f", 0.0745, 0.2049, 0.8963], ["O", "18f", 0.0789, 0.2054, 0.6079], ["O", "18f", 0.1034, 0.2152, 0.2487]], "relaxed_in": "revPBE", "starting_structure": "a measured one from the Crystallography Open Database", "before_relaxation": {"space_group": "R-3", "cell": {"a": 13.948, "c": 9.315}, "sites": [["Zn", "18f", 0.0174, 0.2091, 0.0846], ["Zn", "18f", 0.0231, 0.215, 0.4186], ["Si", "18f", 0.0161, 0.2116, 0.7506], ["O", "18f", 0.0042, 0.322, 0.751], ["O", "18f", 0.0773, 0.2056, 0.8964], ["O", "18f", 0.0836, 0.2092, 0.6074], ["O", "18f", 0.106, 0.2164, 0.2505]]}}, "measured": ["Measured at an unlisted temperature: a = 13.948 Å and c = 9.315 Å (Klaska et al., Acta Crystallographica B, 1978; COD 9007627). The relaxed volume is 6.0% larger. In the measured cell, the relaxed fractional coordinates put every atom within 0.06 Å of its measured place."], "notes_on_the_results": {"notes": ["Relaxed Zn₂SiO₄: space group R-3, 42 atoms in the primitive cell, 13.20 Å³ per atom, 4.01 g/cm³", "Neighbours: Zn1 and Zn2 have 4 O at 1.98 to 2.03 Å [ZnO₄ tetrahedron, angles 104 to 118°]. Si has 4 O (1 at 1.65 and 3 at 1.66 Å) [SiO₄ tetrahedron]. O1, O2, O3 and O4 have 1 Si at 1.65 to 1.66 Å and 2 Zn at 1.98 to 2.03 Å. The shortest Zn–Si distance is 3.15 Å and Zn–Zn 3.17 Å.", "Formation energy: −1.910 eV per atom, from hcp Zn (space group P6_3/mmc), Si (space group Fd-3m) and O₂ molecules.", "Magnetism: no moments survive from a start with parallel spins.", "Band gap (revPBE): 2.78 eV, direct, at Γ."]}, "run_times": {"this_calculation": ["The learned potential PET-MAD, first guess at the structure, which DFT may not use (42 atoms): 16 s on 4 vCPUs (AMD EPYC).", "revPBE single point, 2 runs (42 atoms): 6 s (3×3×3 k-mesh, spin-polarised) and 11 s (80 k-points) on 16 vCPUs (AMD EPYC).", "revPBE relaxation (42 atoms, 3×3×3 k-mesh, 6 steps): 8 s on 16 vCPUs (AMD EPYC).", "revPBE single point with band energies (42 atoms, 3×3×3 k-mesh, bands at 47 k-points): 20 s on 16 vCPUs (AMD EPYC).", "revPBE single point with band energies (42 atoms, 3×3×3 k-mesh, bands at 3 k-points): 11 s on 4 vCPUs (AMD EPYC).", "Together these used 14 vCPU-minutes."]}}